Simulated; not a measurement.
{"material": "amorphous SiO₂/largely crystalline HfO₂ with an oxide layer of 50% Be and 50% V, at 10.9×10¹⁴ cations/cm²", "family": "thinner and thicker dipole layers between amorphous silica and largely crystalline hafnia", "design": {"dopant": "V", "codopant": "Be", "share": 50, "cations": 12}, "added_cations_1e14_per_cm2": {"Be": 5.44, "V": 5.44}, "method": "Learned potentials made this structure. NEP89 quenched the two films, and PET-MAD relaxed them, and then, with every mass set to 25 u, melted the middle of the stack at 5000 K, held it at 3200 K for 4.5 ps, cooled it to 1400 K in 9 ps and then to 100 K, and relaxed it. r²SCAN at 500 eV (PAW, Γ point, dipole correction) then relaxed it for up to 12 steps, towards 0.12 eV/Å. Atoms tagged 0 stayed where the potentials put them, and those tagged 2 moved as one body. The undoped stacks' and crystalline oxides' values were calculated beforehand in the DFT code, with the same PAW files. A threshold shift is the vacuum step of a blank, which is the same stack with a layer of HfO₂, less this stack's. The blank's layer has as many cations as this one. What HSE06 adds to the blank is taken from a blank with eight. No cell was tested for whether bonds still join the silica to the hafnia.", "check_against_measurements": "At this dose the method failed its check. With La, Al and Y, mean shifts from the blank were 0.37 V off, where predicting no shift gives 0.29, though the three came out in the measured order. From the stack with no layer, which wasn't the check's zero, they were 0.20 V off. The measured values were interpolated or scaled from other doses, and the other elements and quantities are unchecked at this one. No measured shift was compared for Be. No measured shift was compared for V.", "limits": "There is no silicon channel, gate metal or fixed charge, and the layer was put at the interface by hand. The potentials have no explicit long-range electrostatics. PET-MAD's energies favour large dipoles more than r²SCAN's do, so it probably exaggerates differences between layers. The slab's free faces can set its gap. The melt's height is fixed by an assumed volume for each oxide, which the added thickness mostly repeats.", "note": "This is one small glass. Its step scatters from glass to glass by 0.6 to 1.2 V, depending on the layer, so only the mean of many is a prediction. A state's shares are as the DFT code divides it among the atoms, and another division would give other shares.", "zero_of_the_shifts": "The blank only adds HfO₂ to HfO₂, which should shift nothing, yet its vacuum step lies 0.41 ± 0.05 V from that of the stack with no layer, for an unknown cause. So the zero of these shifts is unsure by about that much, and those from the blank were mostly more negative than the measured ones. This layer's mean shift is negative from the blank and positive from the stack with no layer, so the calculation doesn't show which way it moves a threshold.", "threshold_shift_of_all_cells_V": {"mean": -0.042, "standard_error": 0.078, "cells": 124, "mean_from_the_stack_with_no_layer": 0.357}, "r2SCAN": {"vacuum_step_hafnia_less_silica_eV": -3.035, "slab_gap_eV": 1.508, "highest_filled_state_shares": {"O": 0.95, "Si": 0.01, "Hf": 0.0, "Be": 0.02, "V": 0.02}, "lowest_empty_state_shares": {"O": 0.25, "Si": 0.0, "Hf": 0.04, "Be": 0.01, "V": 0.71}, "threshold_shift_V": 1.567, "largest_force_left_eV_per_angstrom": 0.12, "dopants": {"Be": {"effective_coordination_number": 2.76, "oxygen_bond_angstrom": 1.536, "share_of_its_oxygens_on_Si": 0.57, "share_of_its_oxygens_on_Hf": 0.29}, "V": {"effective_coordination_number": 3.86, "oxygen_bond_angstrom": 1.709, "share_of_its_oxygens_on_Si": 0.29, "share_of_its_oxygens_on_Hf": 0.46}}, "Si_O_Si_bridges": 40, "oxygens_on_one_Si": 16, "O_O_bonds": 0}, "structure_from_the_learned_potentials": {"cell_angstrom": [10.5, 10.5, 30.0], "elements": "O O Si O O O O O O O Si O O O Si Si O O Si Si O O Si Si O O Si O Si Si O Si Si Si Si Si O Si Si O Si O Si O O O O O Si O O O O O O Si O O O O O O O Si O O Si O O O O O O Hf Hf Hf O O O Hf O O O O O Hf O O O Hf Hf Hf O O O Hf O O O O O Hf O O O O O O O Hf O O O O Hf O Hf O O Hf Hf O O O Hf O O O O O Hf O Hf Hf Hf Hf O Hf O O O Hf O Hf O O O Be Be V O O V O V V O O V O Be O O O O V O O O Be O Be O O O Be O", "tags": "101000101101001011110110100000111000111111111010111100001000001000010111221122212111221111121222212112122121221211111212211122222221111211122221111111111111111111111111111111111", "positions_angstrom": [[8.466, 8.673, 10.089], [10.096, 2.97, 6.1], [0.871, 9.096, 10.978], [10.276, 7.886, 8.223], [8.275, 9.634, 7.58], [0.673, 5.413, 7.342], [7.809, 3.5, 10.321], [6.567, 9.819, 5.435], [1.344, 6.263, 9.698], [0.28, 10.066, 12.12], [7.968, 6.648, 6.449], [5.453, 0.618, 13.496], [10.433, 0.871, 7.644], [6.603, 4.826, 8.441], [6.112, 9.925, 12.643], [10.237, 1.318, 6.09], [9.257, 1.415, 10.188], [0.624, 9.512, 18.897], [7.087, 2.191, 16.398], [2.512, 5.714, 10.655], [8.426, 7.992, 5.593], [3.442, 2.072, 11.318], [5.552, 4.694, 12.659], [3.906, 7.888, 7.999], [3.819, 6.68, 10.781], [9.047, 0.356, 5.466], [1.273, 0.52, 8.476], [5.052, 3.951, 6.619], [8.095, 9.594, 5.967], [8.754, 8.41, 8.532], [5.872, 4.942, 11.076], [3.889, 8.306, 10.908], [3.171, 2.643, 9.844], [2.573, 0.771, 5.936], [4.541, 2.48, 7.07], [5.128, 10.182, 6.1], [2.4, 8.757, 11.352], [0.826, 9.607, 13.625], [8.807, 7.411, 11.121], [7.227, 0.018, 11.674], [7.092, 4.902, 10.019], [5.011, 8.985, 11.843], [5.221, 2.092, 14.059], [2.895, 4.254, 10.069], [5.962, 3.179, 13.131], [2.347, 10.496, 7.371], [8.083, 1.554, 15.258], [4.578, 6.407, 7.85], [9.303, 3.004, 9.967], [1.836, 5.844, 12.15], [8.206, 6.079, 10.408], [10.373, 3.756, 10.945], [7.896, 7.128, 8.018], [5.435, 1.147, 6.782], [3.135, 2.264, 6.274], [9.962, 4.317, 7.062], [3.579, 2.122, 14.101], [4.354, 2.448, 8.677], [2.32, 7.533, 7.76], [6.473, 6.124, 6.092], [8.878, 5.3, 6.339], [1.109, 0.936, 5.255], [4.147, 8.716, 9.366], [0.96, 6.769, 8.236], [9.624, 3.639, 8.509], [4.681, 8.892, 6.985], [5.628, 5.337, 7.242], [1.866, 1.848, 9.208], [3.78, 10.468, 5.176], [10.453, 7.674, 11.202], [0.858, 8.018, 13.698], [0.892, 9.854, 9.552], [5.758, 5.595, 22.813], [7.013, 2.093, 24.395], [0.186, 2.488, 20.449], [7.224, 2.157, 21.016], [8.482, 5.597, 23.0], [5.759, 2.094, 22.813], [5.721, 0.344, 24.77], [4.694, 7.501, 19.432], [5.72, 7.35, 24.769], [2.986, 8.773, 19.252], [4.239, 3.792, 21.179], [1.511, 1.568, 18.964], [0.466, 3.846, 24.761], [9.598, 7.346, 23.288], [9.905, 5.209, 16.414], [8.735, 5.638, 18.784], [5.433, 8.812, 17.594], [2.318, 10.169, 17.857], [9.39, 0.095, 18.991], [7.015, 9.092, 24.395], [6.569, 6.978, 20.303], [3.234, 2.096, 23.009], [5.762, 9.091, 22.811], [9.596, 3.846, 23.287], [0.467, 0.345, 24.762], [6.778, 4.154, 20.634], [8.483, 9.095, 23.001], [5.464, 9.246, 20.23], [9.425, 3.934, 21.205], [4.346, 7.348, 23.299], [1.739, 3.451, 13.06], [8.163, 7.344, 24.818], [2.908, 3.846, 24.821], [3.928, 6.732, 17.418], [5.72, 3.848, 24.77], [2.13, 5.659, 19.061], [8.161, 3.846, 24.813], [1.758, 9.094, 24.394], [7.545, 0.277, 21.489], [0.466, 7.345, 24.762], [7.938, 7.118, 15.313], [8.742, 1.901, 19.671], [5.779, 0.037, 18.709], [4.828, 5.353, 19.118], [3.431, 2.099, 20.146], [0.509, 5.59, 22.805], [10.148, 5.471, 13.24], [1.76, 5.593, 24.393], [7.015, 5.596, 24.394], [3.854, 6.968, 21.163], [2.874, 0.414, 21.122], [7.846, 9.452, 19.189], [9.596, 0.346, 23.289], [3.231, 9.098, 23.009], [2.907, 0.346, 24.824], [3.232, 5.597, 23.007], [0.506, 2.094, 22.807], [8.162, 0.344, 24.816], [4.347, 0.346, 23.3], [10.394, 0.356, 20.914], [8.123, 5.682, 20.629], [1.541, 9.342, 20.765], [7.302, 8.822, 21.067], [4.348, 3.848, 23.298], [1.776, 3.6, 20.81], [1.587, 2.841, 17.209], [8.908, 7.45, 21.261], [0.508, 9.091, 22.807], [8.479, 2.095, 23.0], [1.76, 2.095, 24.393], [2.906, 7.346, 24.822], [2.161, 5.719, 21.107], [7.005, 1.086, 17.566], [2.326, 1.171, 16.362], [3.924, 0.686, 18.48], [8.355, 0.566, 10.97], [2.882, 2.41, 12.685], [9.194, 4.463, 17.592], [5.677, 2.336, 15.621], [6.714, 9.038, 13.856], [0.006, 3.891, 12.699], [4.016, 4.802, 13.016], [4.369, 8.067, 16.387], [7.129, 7.324, 13.981], [2.132, 10.459, 13.952], [3.345, 3.322, 18.436], [3.299, 5.07, 18.02], [10.143, 10.315, 14.577], [2.698, 1.002, 14.836], [10.496, 3.493, 18.41], [5.025, 7.558, 15.006], [9.83, 0.599, 17.099], [7.762, 3.535, 16.998], [9.748, 1.201, 15.49], [5.552, 1.664, 20.062], [8.295, 7.527, 12.607], [9.545, 2.767, 13.325], [5.306, 4.518, 20.334], [2.44, 4.61, 16.592], [0.603, 6.736, 12.856], [0.231, 2.576, 15.658], [6.412, 5.778, 13.495], [1.219, 7.388, 21.008], [2.56, 4.78, 13.016], [2.959, 9.051, 16.299]]}, "structure_after_r2SCAN": {"cell_angstrom": [10.5, 10.5, 30.0], "elements": "O O Si O O O O O O O Si O O O Si Si O O Si Si O O Si Si O O Si O Si Si O Si Si Si Si Si O Si Si O Si O Si O O O O O Si O O O O O O Si O O O O O O O Si O O Si O O O O O O Hf Hf Hf O O O Hf O O O O O Hf O O O Hf Hf Hf O O O Hf O O O O O Hf O O O O O O O Hf O O O O Hf O Hf O O Hf Hf O O O Hf O O O O O Hf O Hf Hf Hf Hf O Hf O O O Hf O Hf O O O Be Be V O O V O V V O O V O Be O O O O V O O O Be O Be O O O Be O", "tags": "101000101101001011110110100000111000111111111010111100001000001000010111221122212111221111121222212112122121221211111212211122222221111211122221111111111111111111111111111111111", "positions_angstrom": [[8.444, 8.668, 10.089], [10.096, 2.97, 6.1], [0.879, 9.059, 10.965], [10.276, 7.886, 8.223], [8.275, 9.634, 7.58], [0.673, 5.413, 7.342], [7.8, 3.479, 10.317], [6.567, 9.819, 5.435], [1.347, 6.226, 9.686], [0.343, 9.967, 12.185], [7.968, 6.648, 6.449], [5.458, 0.472, 13.542], [10.433, 0.871, 7.644], [6.603, 4.826, 8.441], [6.098, 9.777, 12.677], [10.237, 1.318, 6.09], [9.135, 1.34, 10.115], [0.651, 8.988, 18.979], [7.047, 1.834, 16.426], [2.515, 5.659, 10.622], [8.426, 7.992, 5.593], [3.438, 2.012, 11.332], [5.566, 4.598, 12.677], [3.906, 7.888, 7.999], [3.821, 6.619, 10.752], [9.047, 0.356, 5.466], [1.273, 0.52, 8.476], [5.052, 3.951, 6.619], [8.095, 9.594, 5.967], [8.754, 8.41, 8.532], [5.863, 4.876, 11.095], [3.885, 8.236, 10.894], [3.182, 2.597, 9.85], [2.573, 0.771, 5.936], [4.541, 2.48, 7.07], [5.128, 10.182, 6.1], [2.399, 8.685, 11.328], [0.894, 9.389, 13.637], [8.817, 7.391, 11.092], [7.227, -0.12, 11.735], [7.077, 4.877, 10.02], [4.997, 8.876, 11.86], [5.198, 1.953, 14.06], [2.91, 4.2, 10.073], [5.896, 3.048, 13.114], [2.347, 10.496, 7.371], [8.098, 1.207, 15.33], [4.578, 6.407, 7.85], [9.267, 2.934, 9.93], [1.855, 5.728, 12.121], [8.179, 6.065, 10.409], [10.37, 3.576, 10.95], [7.896, 7.128, 8.018], [5.435, 1.147, 6.782], [3.135, 2.264, 6.274], [9.962, 4.317, 7.062], [3.55, 1.939, 14.144], [4.354, 2.448, 8.677], [2.32, 7.533, 7.76], [6.473, 6.124, 6.092], [8.878, 5.3, 6.339], [1.109, 0.936, 5.255], [4.166, 8.694, 9.376], [0.96, 6.769, 8.236], [9.624, 3.639, 8.509], [4.681, 8.892, 6.985], [5.628, 5.337, 7.242], [1.864, 1.835, 9.219], [3.78, 10.468, 5.176], [10.454, 7.651, 11.14], [0.901, 7.808, 13.687], [0.886, 9.866, 9.57], [5.702, 5.067, 22.925], [6.956, 1.565, 24.506], [0.172, 1.966, 20.533], [7.257, 1.662, 21.109], [8.425, 5.069, 23.111], [5.702, 1.566, 22.924], [5.664, -0.184, 24.881], [4.68, 7.01, 19.532], [5.663, 6.822, 24.88], [2.978, 8.272, 19.359], [4.184, 3.284, 21.289], [1.513, 1.056, 19.075], [0.41, 3.318, 24.873], [9.541, 6.817, 23.399], [9.922, 4.751, 16.548], [8.763, 5.144, 18.94], [5.409, 8.346, 17.693], [2.325, 9.676, 17.926], [9.424, -0.453, 19.089], [6.959, 8.564, 24.506], [6.551, 6.474, 20.388], [3.177, 1.568, 23.12], [5.705, 8.562, 22.923], [9.539, 3.317, 23.398], [0.41, -0.183, 24.873], [6.728, 3.644, 20.778], [8.426, 8.566, 23.112], [5.454, 8.752, 20.325], [9.328, 3.355, 21.317], [4.289, 6.82, 23.411], [1.755, 3.357, 13.076], [8.106, 6.815, 24.929], [2.851, 3.317, 24.933], [3.983, 6.214, 17.504], [5.663, 3.32, 24.881], [2.124, 5.197, 19.156], [8.104, 3.317, 24.925], [1.702, 8.566, 24.506], [7.554, -0.229, 21.622], [0.409, 6.817, 24.873], [8.051, 7.028, 15.306], [8.724, 1.345, 19.741], [5.799, -0.442, 18.781], [4.805, 4.838, 19.249], [3.452, 1.558, 20.236], [0.453, 5.061, 22.917], [10.12, 5.378, 13.173], [1.703, 5.065, 24.505], [6.958, 5.067, 24.506], [3.85, 6.454, 21.271], [2.899, -0.112, 21.253], [7.814, 8.99, 19.286], [9.54, -0.182, 23.4], [3.174, 8.57, 23.12], [2.85, -0.182, 24.935], [3.175, 5.069, 23.119], [0.449, 1.565, 22.918], [8.106, -0.184, 24.928], [4.291, -0.182, 23.412], [10.409, -0.167, 20.995], [8.073, 5.174, 20.751], [1.561, 8.816, 20.852], [7.266, 8.332, 21.166], [4.291, 3.32, 23.409], [1.712, 3.111, 20.937], [1.613, 2.367, 17.329], [8.868, 6.934, 21.383], [0.452, 8.562, 22.918], [8.423, 1.566, 23.112], [1.704, 1.567, 24.505], [2.849, 6.817, 24.934], [2.153, 5.194, 21.203], [6.806, 0.682, 17.52], [2.412, 0.75, 16.468], [3.916, 0.167, 18.618], [8.257, 0.467, 10.906], [2.867, 2.297, 12.71], [9.211, 3.992, 17.72], [5.704, 2.181, 15.61], [6.61, 8.82, 13.893], [0.003, 3.778, 12.696], [4.051, 4.783, 13.103], [4.361, 7.594, 16.478], [7.236, 7.17, 13.965], [2.199, 10.197, 14.038], [3.32, 2.833, 18.576], [3.302, 4.593, 18.128], [10.181, 9.992, 14.639], [2.759, 0.752, 14.9], [10.497, 2.994, 18.523], [5.04, 7.185, 15.096], [9.814, 0.143, 17.229], [7.77, 3.094, 17.154], [9.738, 0.782, 15.631], [5.576, 1.16, 20.164], [8.345, 7.506, 12.599], [9.523, 2.723, 13.377], [5.265, 4.007, 20.468], [2.471, 4.111, 16.696], [0.629, 6.568, 12.828], [0.258, 2.117, 15.757], [6.533, 5.612, 13.503], [1.222, 6.872, 21.139], [2.595, 4.676, 12.989], [2.922, 8.541, 16.39]]}, "run_times": ["melt and quench of 2 cells with the learned potential PET-MAD, 64 runs (177 atoms): 2,160 to 5,797 s each on 4 vCPUs (AMD EPYC, Intel Xeon).", "r²SCAN relaxation, 128 runs (177 atoms): 133 to 955 s each on 16 vCPUs (AMD EPYC, Intel Xeon).", "HSE06 single point, 4 runs (177 atoms): 702 to 1,275 s each on 16 vCPUs (AMD EPYC, Intel Xeon)."]}